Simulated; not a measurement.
{"material": "amorphous SiO₂/largely crystalline HfO₂ with an oxide layer of 75% Y and 25% B", "family": "dipole layers between amorphous silica and largely crystalline hafnia", "design": {"dopant": "Y", "codopant": "B", "share": 25}, "added_cations_1e14_per_cm2": {"B": 1.81, "Y": 5.44}, "method": "Learned potentials made this structure. NEP89 quenched the two films, and PET-MAD relaxed them, and then, with every mass set to 25 u, melted the middle of the stack at 5000 K, held it at 3200 K for 4.5 ps, cooled it to 1400 K in 9 ps and then to 100 K, and relaxed it. r²SCAN at 500 eV (PAW, Γ point, dipole correction) then relaxed it for up to 12 steps, towards 0.12 eV/Å. Atoms tagged 0 stayed where the potentials put them, and those tagged 2 moved as one body. The undoped stacks' and crystalline oxides' values were calculated beforehand in the DFT code, with the same PAW files. A threshold shift is the vacuum step of a blank, which is the same stack with a layer of HfO₂, less this stack's.", "check_against_measurements": "This method missed its check: for six elements, differences between mean shifts were 0.32 V off, where 0.25 was allowed and predicting no change gives 0.44. That supports a large change's direction, and not its size. The other quantities are unchecked. No measured shift was compared for B. Measured with Y alone, in other stacks: −0.14 V for 0.1 nm of its oxide, and −0.22 V for 0.7 nm (Zheng et al., IEEE Transactions on Electron Devices, 2022).", "limits": "There is no silicon channel, gate metal or fixed charge, and the layer was put at the interface by hand. The potentials have no explicit long-range electrostatics. PET-MAD's energies favour large dipoles more than r²SCAN's do, so it probably exaggerates differences between layers. The slab's free faces can set its gap. The melt's height is fixed by an assumed volume for each oxide, which the added thickness mostly repeats.", "note": "This is one small glass. Its step scatters from glass to glass by 0.6 to 1.2 V, depending on the layer, so only the mean of many is a prediction. A state's shares are as the DFT code divides it among the atoms, and another division would give other shares.", "zero_of_the_shifts": "The blank only adds HfO₂ to HfO₂, which should shift nothing, yet its vacuum step lies 0.26 ± 0.05 V from that of the stack with no layer, for an unknown cause. So the zero of these shifts is unsure by about that much, and those from the blank were mostly more negative than the measured ones.", "threshold_shift_of_all_cells_V": {"mean": -0.289, "standard_error": 0.069, "cells": 127, "mean_from_the_stack_with_no_layer": -0.021}, "r2SCAN": {"vacuum_step_hafnia_less_silica_eV": -1.549, "slab_gap_eV": 3.932, "highest_filled_state_shares": {"O": 0.95, "Si": 0.01, "Hf": 0.04, "Y": 0.01, "B": 0.0}, "lowest_empty_state_shares": {"O": 0.43, "Si": 0.0, "Hf": 0.56, "Y": 0.01, "B": 0.0}, "threshold_shift_V": -0.357, "largest_force_left_eV_per_angstrom": 0.107, "dopants": {"B": {"effective_coordination_number": 2.76, "oxygen_bond_angstrom": 1.359, "share_of_its_oxygens_on_Si": 0.5, "share_of_its_oxygens_on_Hf": 0.33}, "Y": {"effective_coordination_number": 5.06, "oxygen_bond_angstrom": 2.256, "share_of_its_oxygens_on_Si": 0.52, "share_of_its_oxygens_on_Hf": 0.59}}, "Si_O_Si_bridges": 39, "oxygens_on_one_Si": 18, "O_O_bonds": 0}, "structure_from_the_learned_potentials": {"cell_angstrom": [10.5, 10.5, 29.0], "elements": "O O O O O Si O Si O O O O Si O Si O Si O Si O O O O Si O Si Si Si O Si O O O Si O Si Si O Si Si O O Si O O Si O Si O O O O O O O Si Si O O O O Si O O O O O O Si O O Si O Hf O O O O Hf Hf O O Hf O O Hf O O Hf O Hf O O O O O Hf O Hf O O O O O O O Hf O O O Hf Hf Hf O O Hf O Hf Hf O O O Hf Hf Hf O O O O O O Hf Hf Hf O O Hf O O O O O O Hf O O Y B Y Y O O Y Y Y O O O B O O O O O", "tags": "00010111010101100110000000010110111000000010110111001100010111111011110112222121121122112121222212112222122121122112121222111122211211121111121211111111111111111111", "positions_angstrom": [[1.98, 3.914, 7.868], [7.871, 2.614, 7.985], [5.545, 5.747, 6.489], [2.079, 5.878, 12.206], [4.013, 0.08, 5.909], [1.873, 1.72, 12.11], [3.242, 5.083, 10.08], [2.991, 9.785, 17.102], [9.98, 6.447, 5.108], [8.478, 0.881, 9.848], [4.756, 4.007, 8.257], [4.863, 1.099, 9.883], [0.583, 4.335, 8.597], [7.141, 8.838, 10.272], [1.389, 7.26, 12.669], [0.914, 9.46, 8.847], [7.845, 2.907, 6.37], [1.666, 3.297, 11.605], [0.75, 9.702, 10.446], [8.814, 4.104, 5.849], [8.344, 1.584, 5.535], [6.611, 7.559, 8.166], [1.002, 4.284, 5.454], [5.262, 9.753, 6.525], [1.362, 9.98, 6.333], [8.335, 0.04, 6.057], [10.143, 5.045, 5.948], [7.182, 6.211, 17.318], [5.351, 8.254, 5.902], [6.685, 6.577, 14.395], [1.244, 0.648, 10.965], [2.798, 0.661, 8.161], [1.936, 9.958, 15.902], [8.206, 10.027, 10.722], [3.505, 1.611, 12.026], [9.176, 7.733, 5.746], [5.084, 4.227, 6.688], [10.095, 8.07, 7.043], [2.203, 3.553, 6.279], [0.196, 9.522, 7.398], [6.27, 3.27, 6.12], [4.989, 9.603, 8.112], [4.916, 1.998, 11.264], [9.394, 0.018, 7.312], [7.936, 10.256, 12.295], [4.793, 4.727, 9.748], [2.123, 1.965, 5.974], [2.001, 4.774, 11.035], [2.591, 10.377, 18.563], [5.686, 6.095, 9.996], [6.756, 10.362, 6.396], [8.835, 9.25, 5.128], [10.312, 7.018, 12.547], [3.28, 9.455, 10.018], [10.26, 2.956, 8.77], [2.582, 0.539, 6.562], [6.294, 7.138, 6.619], [5.102, 3.554, 10.806], [7.734, 7.048, 5.938], [1.688, 8.523, 11.4], [8.475, 3.445, 10.583], [6.904, 7.253, 9.7], [7.311, 8.02, 14.876], [3.987, 8.625, 12.153], [9.728, 9.311, 10.856], [10.331, 5.324, 7.55], [6.158, 1.732, 12.199], [0.684, 5.078, 10.068], [8.76, 2.466, 9.354], [6.856, 7.742, 17.866], [3.7, 4.014, 5.871], [4.024, 0.015, 9.051], [4.108, 4.215, 16.186], [1.8, 7.327, 22.365], [5.298, 0.644, 23.892], [0.05, 0.957, 22.066], [5.297, 3.451, 23.83], [8.711, 2.179, 20.244], [8.801, 2.077, 22.36], [6.999, 0.988, 13.851], [8.256, 6.535, 10.114], [1.798, 0.644, 23.887], [5.85, 3.48, 16.613], [9.767, 10.468, 17.464], [5.302, 8.704, 23.838], [5.301, 7.328, 22.369], [2.948, 8.174, 17.349], [0.179, 7.94, 17.912], [3.551, 9.993, 23.464], [1.547, 2.698, 16.294], [0.052, 9.995, 23.462], [3.462, 3.395, 18.699], [3.55, 0.958, 22.072], [8.801, 5.892, 23.89], [5.296, 5.89, 23.892], [7.054, 8.736, 21.887], [3.501, 8.141, 19.474], [0.05, 6.21, 22.07], [6.647, 8.878, 19.663], [1.71, 7.814, 20.256], [1.799, 5.891, 23.885], [3.55, 6.211, 22.07], [1.796, 3.451, 23.825], [7.05, 6.212, 22.077], [9.058, 7.484, 20.128], [3.544, 3.481, 21.875], [0.048, 4.74, 23.454], [6.746, 5.652, 15.8], [0.05, 8.731, 21.884], [8.303, 10.052, 19.627], [0.067, 3.171, 19.691], [3.546, 4.741, 23.456], [5.299, 2.077, 22.363], [6.466, 5.02, 18.114], [1.351, 5.815, 16.276], [7.051, 9.994, 23.468], [1.793, 2.06, 20.216], [1.799, 2.076, 22.356], [2.338, 4.251, 17.028], [1.803, 8.702, 23.834], [8.799, 3.453, 23.829], [0.045, 3.482, 21.871], [1.179, 7.721, 16.095], [3.786, 1.481, 19.34], [10.007, 6.219, 18.875], [6.796, 0.087, 17.312], [7.048, 3.485, 21.877], [7.05, 0.962, 22.078], [8.802, 8.703, 23.842], [8.938, 4.682, 19.72], [3.455, 6.247, 18.911], [7.048, 4.742, 23.461], [8.425, 1.198, 18.397], [3.704, 4.771, 20.112], [5.521, 4.871, 20.441], [8.805, 0.645, 23.889], [7.089, 3.813, 19.802], [10.039, 8.306, 15.186], [5.361, 2.156, 20.285], [5.294, 7.524, 20.304], [2.014, 7.792, 14.053], [3.559, 8.735, 21.882], [4.972, 9.909, 19.42], [8.801, 7.33, 22.37], [5.65, 10.269, 14.249], [8.791, 6.174, 17.319], [8.415, 9.049, 16.495], [5.466, 0.378, 17.137], [0.38, 1.068, 15.554], [10.454, 9.264, 19.653], [7.097, 2.68, 18.12], [4.549, 9.952, 16.61], [4.275, 8.681, 14.258], [8.854, 8.505, 13.374], [8.946, 5.291, 11.564], [1.04, 4.79, 18.975], [1.165, 1.389, 13.492], [9.977, 2.421, 18.013], [3.148, 8.875, 11.217], [8.706, 0.183, 14.822], [6.644, 2.538, 15.137], [4.858, 1.582, 17.484], [7.709, 6.154, 13.202], [5.151, 6.793, 14.072]]}, "structure_after_r2SCAN": {"cell_angstrom": [10.5, 10.5, 29.0], "elements": "O O O O O Si O Si O O O O Si O Si O Si O Si O O O O Si O Si Si Si O Si O O O Si O Si Si O Si Si O O Si O O Si O Si O O O O O O O Si Si O O O O Si O O O O O O Si O O Si O Hf O O O O Hf Hf O O Hf O O Hf O O Hf O Hf O O O O O Hf O Hf O O O O O O O Hf O O O Hf Hf Hf O O Hf O Hf Hf O O O Hf Hf Hf O O O O O O Hf Hf Hf O O Hf O O O O O O Hf O O Y B Y Y O O Y Y Y O O O B O O O O O", "tags": "00010111010101100110000000010110111000000010110111001100010111111011110112222121121122112121222212112222122121122112121222111122211211121111121211111111111111111111", "positions_angstrom": [[1.98, 3.914, 7.868], [7.871, 2.614, 7.985], [5.545, 5.747, 6.489], [2.108, 5.837, 12.177], [4.013, 0.08, 5.909], [1.866, 1.72, 12.115], [3.254, 5.132, 10.028], [2.839, 9.46, 16.884], [9.98, 6.447, 5.108], [8.509, 0.821, 9.776], [4.756, 4.007, 8.257], [4.854, 1.096, 9.88], [0.583, 4.335, 8.597], [7.226, 8.718, 10.283], [1.4, 7.223, 12.57], [0.914, 9.46, 8.847], [7.845, 2.907, 6.37], [1.7, 3.276, 11.537], [0.779, 9.692, 10.444], [8.814, 4.104, 5.849], [8.344, 1.584, 5.535], [6.611, 7.559, 8.166], [1.002, 4.284, 5.454], [5.262, 9.753, 6.525], [1.362, 9.98, 6.333], [8.335, 0.04, 6.057], [10.143, 5.045, 5.948], [7.18, 5.886, 17.071], [5.351, 8.254, 5.902], [6.642, 6.35, 14.16], [1.245, 0.632, 10.985], [2.798, 0.661, 8.161], [1.708, 9.764, 15.809], [8.237, 9.98, 10.654], [3.493, 1.579, 12.046], [9.176, 7.733, 5.746], [5.084, 4.227, 6.688], [10.095, 8.07, 7.043], [2.203, 3.553, 6.279], [0.196, 9.522, 7.398], [6.27, 3.27, 6.12], [4.989, 9.603, 8.112], [4.887, 1.98, 11.27], [9.394, 0.018, 7.312], [7.899, 10.218, 12.203], [4.798, 4.712, 9.748], [2.123, 1.965, 5.974], [2.042, 4.754, 10.994], [2.494, 9.931, 18.41], [5.742, 6.038, 9.991], [6.756, 10.362, 6.396], [8.835, 9.25, 5.128], [10.335, 6.982, 12.399], [3.276, 9.457, 10.005], [10.26, 2.956, 8.77], [2.582, 0.539, 6.562], [6.294, 7.138, 6.619], [5.03, 3.54, 10.825], [7.734, 7.048, 5.938], [1.717, 8.499, 11.367], [8.485, 3.345, 10.596], [6.962, 7.162, 9.664], [7.038, 7.893, 14.636], [4.031, 8.515, 12.081], [9.762, 9.291, 10.862], [10.331, 5.324, 7.55], [6.148, 1.711, 12.175], [0.7, 5.074, 10.057], [8.774, 2.42, 9.332], [6.824, 7.403, 17.613], [3.7, 4.014, 5.871], [4.023, 0.015, 9.045], [4.062, 3.986, 15.92], [1.671, 6.925, 22.077], [5.168, 0.242, 23.605], [-0.08, 0.555, 21.778], [5.167, 3.049, 23.543], [8.631, 1.809, 19.956], [8.671, 1.675, 22.072], [6.98, 0.834, 13.758], [8.327, 6.415, 9.976], [1.668, 0.242, 23.6], [5.745, 3.183, 16.443], [9.689, 10.169, 17.335], [5.172, 8.302, 23.551], [5.172, 6.926, 22.082], [2.819, 7.838, 17.059], [0.026, 7.653, 17.682], [3.421, 9.591, 23.176], [1.596, 2.415, 16.395], [-0.078, 9.593, 23.174], [3.446, 3.082, 18.476], [3.42, 0.556, 21.785], [8.671, 5.49, 23.602], [5.166, 5.488, 23.605], [6.924, 8.334, 21.6], [3.371, 7.757, 19.172], [-0.08, 5.808, 21.783], [6.544, 8.46, 19.428], [1.57, 7.347, 19.949], [1.669, 5.489, 23.598], [3.42, 5.809, 21.782], [1.667, 3.049, 23.538], [6.92, 5.81, 21.79], [8.908, 7.14, 19.879], [3.414, 3.079, 21.588], [-0.082, 4.338, 23.167], [6.752, 5.434, 15.546], [-0.08, 8.329, 21.597], [8.14, 9.693, 19.338], [-0.044, 2.808, 19.348], [3.416, 4.339, 23.169], [5.169, 1.675, 22.076], [6.417, 4.716, 17.861], [1.235, 5.531, 16.079], [6.922, 9.592, 23.181], [1.648, 1.68, 19.903], [1.669, 1.674, 22.069], [2.36, 4.073, 16.875], [1.674, 8.3, 23.546], [8.669, 3.051, 23.541], [-0.085, 3.08, 21.584], [1.043, 7.424, 15.867], [3.666, 1.141, 19.045], [9.984, 5.912, 18.695], [6.673, -0.201, 16.988], [6.918, 3.083, 21.59], [6.92, 0.56, 21.791], [8.672, 8.301, 23.554], [8.883, 4.347, 19.488], [3.346, 5.852, 18.54], [6.918, 4.34, 23.174], [8.237, 0.867, 18.143], [3.578, 4.46, 19.877], [5.396, 4.488, 20.186], [8.675, 0.243, 23.602], [7.022, 3.526, 19.561], [9.853, 7.904, 14.997], [5.216, 1.727, 20.029], [5.14, 7.107, 20.014], [2.013, 7.712, 13.974], [3.429, 8.333, 21.595], [4.9, 9.498, 19.132], [8.672, 6.928, 22.082], [5.548, 10.218, 14.154], [8.78, 5.783, 17.131], [8.351, 8.751, 16.311], [5.34, 0.052, 16.829], [0.277, 0.97, 15.55], [10.316, 8.979, 19.389], [6.891, 2.338, 17.974], [4.408, 9.594, 16.381], [4.468, 8.396, 14.159], [8.758, 8.366, 13.195], [9.039, 5.206, 11.46], [0.99, 4.447, 18.799], [1.109, 1.462, 13.487], [9.736, 2.155, 17.642], [3.178, 8.828, 11.18], [8.661, -0.12, 14.7], [6.763, 2.39, 15.038], [4.72, 1.249, 17.172], [7.779, 6.068, 13.036], [5.119, 6.415, 13.744]]}, "run_times": ["melt and quench of 2 cells with the learned potential PET-MAD, 64 runs (164 atoms): 1,966 to 5,581 s each on 4 vCPUs (AMD EPYC, Intel Xeon).", "r²SCAN relaxation, 127 runs (164 atoms): 121 to 955 s each on 16 vCPUs (AMD EPYC, Intel Xeon).", "HSE06 single point, 4 runs (164 atoms): 541 to 671 s each on 16 vCPUs (AMD EPYC)."]}